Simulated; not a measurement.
{"formula": "Ta5Mo3", "space_group": "C2/m", "property": "plasma frequency and Fermi velocity", "method": {"name": "r²SCAN", "program": "The DFT code and BoltzTraP2 26.3.1", "known_error": "In our tests on 28 metals, its plasma frequencies missed the measured ones by 13% in the median and were mostly too high, most of all in the magnets Fe and FeSn, at 1.7 and 2.6 times the measured."}, "notes": ["BoltzTraP2 interpolated the bands from 8861 irreducible k-points. The sums over the Fermi surface are at 300 K, without spin–orbit coupling. The plasma frequency is Drude's, unscreened. All electrons are taken to have one mean free path λ, which isn't calculated. Correlations that make electrons heavier are left out."], "structure": {"cell": {"a": 10.292, "b": 3.221, "c": 9.259, "beta": 117.54}, "sites": [["Ta", "2a", 0, 0, 0], ["Ta", "4i", 0.2559, 0, 0.3725], ["Ta", "4i", 0.4957, 0, 0.2564], ["Mo", "2c", 0, 0, 0.5], ["Mo", "4i", 0.2531, 0, 0.8822]], "relaxed_in": "r²SCAN", "starting_structure": "a calculated one from the Alexandria database"}, "values": {"plasma_frequency_eV": 5.71, "rms_fermi_velocity_1e5_m_per_s": 5.3, "resistivity_times_mean_free_path_1e-16_ohm_m2": 8.68, "lowest_plasma_frequency_eV": 4.77, "highest_plasma_frequency_eV": 6.83, "resistivity_times_mean_free_path_along_best_axis_1e-16_ohm_m2": 6.14, "resistivity_times_mean_free_path_along_worst_axis_1e-16_ohm_m2": 12.0}, "ground_state": {"method": "r²SCAN", "program": "dft", "energy_above_hull_meV_per_atom": 14, "magnetic_order": "none"}, "notes_on_the_results": {"notes": ["The plasma frequency is 6.83 eV along b, 5.34 at 15° from [101] and 4.77 at 8° from [10−1], with a root mean square of 5.71. On their own k-mesh, these sums have 0.76 states per eV and atom at the Fermi level.", "The resistivity times λ is 6.14 × 10⁻¹⁶ Ω m² along b, 10.1 at 10° from [101] and 12.0 at 4° from [10−1], with a harmonic mean of 8.68.", "The remaining notes are on the crystal's structure and ground state.", "Another structure of this formula, one from OQMD in space group P4/mmm, lies 14 meV per atom below the crystal."]}, "run_times": {"this_property": ["r²SCAN single point with band energies, 15 runs (8 atoms, 384 k-points): from 10 s (bands at 144 k-points) to 65 s (bands at 1,516 k-points) on 16 vCPUs (Intel Xeon), summing to 6.5 min.", "BoltzTraP2, band interpolation and Boltzmann transport, 4 runs (8 atoms): from 5 s (8 bands, 144 irreducible k-points) to 58 s (9 bands, 3,033 irreducible k-points) on 4 vCPUs (AMD EPYC), summing to 82 s.", "BoltzTraP2, band interpolation and Boltzmann transport (8 atoms, 9 bands, 8,861 irreducible k-points): 3.2 min on 32 vCPUs (AMD EPYC).", "Together these used 3.6 vCPU-hours."]}}